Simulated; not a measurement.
{"formula": "Ca2Au7Al12", "space_group": "P-3", "property": "Bader charges", "method": {"name": "r²SCAN, with Bader's analysis of the density", "program": "our DFT code", "known_error": "In our tests on over 100 crystals, our DFT code's and VASP's mean charges of an element differed by 0.01 e in the median, and by about 0.3 e at most, in perchlorates, where our DFT code's match a calculation with all the electrons."}, "notes": ["Sites are numbered by element in the order of the structure's list, and are given only where an element's atoms differ by 0.05 e or more.", "A Bader charge is not an oxidation state: in a salt it's usually smaller, and in an alloy it also counts how the atoms share the space.", "Our own script averages the atoms' charges, and gives any maximum of the density on a bond between two like atoms of a non-metal or metalloid to those atoms.", "Electrons between the atoms, as in an electride, count as an atom's unless the density has a maximum there.", "The values leave out spin–orbit coupling."], "values": {"mean_charges_e": {"Ca": 1.43, "Au": -3.28, "Al": 1.68}, "charges_of_unlike_sites_e": {"Au1": -2.52, "Au2": -3.41}, "mean_basin_volumes_Å3": {"Ca": 13.9, "Au": 36.0, "Al": 8.9}}, "structure": {"cell": {"a": 10.457, "c": 4.081}, "sites": [["Ca", "2d", "1/3", "2/3", 0.2391], ["Au", "1a", 0, 0, 0], ["Au", "6g", 0.1226, 0.4116, 0.7374], ["Al", "6g", 0.0501, 0.616, 0.7506], ["Al", "6g", 0.1147, 0.8468, 0.2347]], "relaxed_in": "r²SCAN", "starting_structure": "a calculated one from the Alexandria database"}, "ground_state": {"method": "r²SCAN", "program": "our DFT code", "energy_above_hull_meV_per_atom": 50, "magnetic_order": "none"}, "run_times": {"this_property": ["Our DFT code, r²SCAN single point with Bader charges (21 atoms, 300 k-points): 29 s on 16 vCPUs (AMD EPYC)."]}}